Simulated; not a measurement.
{"series": "The ions of IrHₙCl2, in the gas", "what_changes": "the number of H ligands, n", "about": "These values are gathered from the members' own records, and the series may have further members that aren't given here. A pair of members is compared in the methods that have both. The methods disagree on it if two put it in opposite orders, each by more than any stated margin, and it's otherwise too close to tell if one is within that margin. Signs are counted likewise. A percentage is null where the mean size is within the margin. Agreement between methods doesn't show that they're right.", "quantities": [{"quantity": "the vertical ionisation energy, in eV", "methods_and_checks": ["Single points in PySCF, in a triple-zeta basis with diffuse functions (quadruple zeta for CCSD(T)), on ωB97X-D3(BJ) structures, with a shared spin–orbit shift and, unless the value is vertical, zero-point energy. A member may never have been made. The check that follows covers only the members that are marked as within it. On 24 measured vertical ionisation energies of transition metals' compounds (d⁰ and d¹⁰ halides and oxides, metallocenes and two carbonyls), ωB97M-V is off by a mean of 0.22 eV (2.3%), which passes the limit of 5% that was set beforehand, as do its trends."], "members": [{"member": "IrCl2", "ωB97M-V": 10.1, "PBE0-D3(BJ)": 9.8, "r²SCAN-D4": 9.73, "B2GP-PLYP-D3(BJ)": 9.91, "CCSD(T)": 10.0}, {"member": "IrHCl2", "ωB97M-V": 9.8, "PBE0-D3(BJ)": 9.59, "r²SCAN-D4": 9.48, "B2GP-PLYP-D3(BJ)": 9.66, "CCSD(T)": 9.77}, {"member": "IrH2Cl2", "ωB97M-V": 9.63, "PBE0-D3(BJ)": 9.39, "r²SCAN-D4": 9.15, "B2GP-PLYP-D3(BJ)": 9.38, "CCSD(T)": 9.51}], "agreement": {"margin": 0.05, "all methods": {"on_each_member's_sign": {"agree": 3, "disagree": 0}, "on_each_pair's_order": {"agree": 3, "disagree": 0}}, "PBE0-D3(BJ) against ωB97M-V": {"on_each_member's_sign": {"agree": 3, "disagree": 0}, "on_each_pair's_order": {"agree": 3, "disagree": 0}, "mean_difference": -0.25, "mean_absolute_difference_as_percent_of_the_mean_size": 2.5, "mean_absolute_difference_in_changes_between_members_as_percent_of_their_mean_size": 19.1}, "r²SCAN-D4 against ωB97M-V": {"on_each_member's_sign": {"agree": 3, "disagree": 0}, "on_each_pair's_order": {"agree": 3, "disagree": 0}, "mean_difference": -0.39, "mean_absolute_difference_as_percent_of_the_mean_size": 4.0, "mean_absolute_difference_in_changes_between_members_as_percent_of_their_mean_size": 34.0}, "B2GP-PLYP-D3(BJ) against ωB97M-V": {"on_each_member's_sign": {"agree": 3, "disagree": 0}, "on_each_pair's_order": {"agree": 3, "disagree": 0}, "mean_difference": -0.193, "mean_absolute_difference_as_percent_of_the_mean_size": 2.0, "mean_absolute_difference_in_changes_between_members_as_percent_of_their_mean_size": 23.4}, "CCSD(T) against ωB97M-V": {"on_each_member's_sign": {"agree": 3, "disagree": 0}, "on_each_pair's_order": {"agree": 3, "disagree": 0}, "mean_difference": -0.0833, "mean_absolute_difference_as_percent_of_the_mean_size": 0.8, "mean_absolute_difference_in_changes_between_members_as_percent_of_their_mean_size": 19.1}}}, {"quantity": "the adiabatic ionisation energy, in eV", "methods_and_checks": ["Single points in PySCF, in a triple-zeta basis with diffuse functions (quadruple zeta for CCSD(T)), on ωB97X-D3(BJ) structures, with a shared spin–orbit shift and, unless the value is vertical, zero-point energy. A member may never have been made. Each ion has the lowest form that any start reached. Other isomers weren't searched for, and may lie lower. The check that follows covers only the members that are marked as within it. On 23 measured adiabatic ionisation energies of transition metals' compounds (small oxides, carbonyls, Cp compounds and three monofluorides), ωB97M-V is off by a mean of 0.22 eV (2.9%), which passes the limit of 5% that was set beforehand, as do its trends."], "members": [{"member": "IrCl2", "ωB97M-V": 10.08, "PBE0-D3(BJ)": 9.77, "r²SCAN-D4": 9.72, "B2GP-PLYP-D3(BJ)": 9.89, "CCSD(T)": 9.98}, {"member": "IrHCl2", "ωB97M-V": 9.76, "PBE0-D3(BJ)": 9.54, "r²SCAN-D4": 9.45, "B2GP-PLYP-D3(BJ)": 9.62, "CCSD(T)": 9.73}, {"member": "IrH2Cl2", "ωB97M-V": 9.44, "PBE0-D3(BJ)": 9.21, "r²SCAN-D4": 9.01, "B2GP-PLYP-D3(BJ)": 9.22, "CCSD(T)": 9.36}], "agreement": {"margin": 0.05, "all methods": {"on_each_member's_sign": {"agree": 3, "disagree": 0}, "on_each_pair's_order": {"agree": 3, "disagree": 0}}, "PBE0-D3(BJ) against ωB97M-V": {"on_each_member's_sign": {"agree": 3, "disagree": 0}, "on_each_pair's_order": {"agree": 3, "disagree": 0}, "mean_difference": -0.253, "mean_absolute_difference_as_percent_of_the_mean_size": 2.6, "mean_absolute_difference_in_changes_between_members_as_percent_of_their_mean_size": 14.1}, "r²SCAN-D4 against ωB97M-V": {"on_each_member's_sign": {"agree": 3, "disagree": 0}, "on_each_pair's_order": {"agree": 3, "disagree": 0}, "mean_difference": -0.367, "mean_absolute_difference_as_percent_of_the_mean_size": 3.8, "mean_absolute_difference_in_changes_between_members_as_percent_of_their_mean_size": 18.7}, "B2GP-PLYP-D3(BJ) against ωB97M-V": {"on_each_member's_sign": {"agree": 3, "disagree": 0}, "on_each_pair's_order": {"agree": 3, "disagree": 0}, "mean_difference": -0.183, "mean_absolute_difference_as_percent_of_the_mean_size": 1.9, "mean_absolute_difference_in_changes_between_members_as_percent_of_their_mean_size": 12.5}, "CCSD(T) against ωB97M-V": {"on_each_member's_sign": {"agree": 3, "disagree": 0}, "on_each_pair's_order": {"agree": 3, "disagree": 0}, "mean_difference": -0.07, "mean_absolute_difference_as_percent_of_the_mean_size": 0.7, "mean_absolute_difference_in_changes_between_members_as_percent_of_their_mean_size": 10.9}}}, {"quantity": "the adiabatic electron affinity, in eV", "methods_and_checks": ["Single points in PySCF, in a triple-zeta basis with diffuse functions (quadruple zeta for CCSD(T)), on ωB97X-D3(BJ) structures, with a shared spin–orbit shift and, unless the value is vertical, zero-point energy. A member may never have been made. Each ion has the lowest form that any start reached. Other isomers weren't searched for, and may lie lower. The check that follows covers only the members that are marked as within it. On 36 measured adiabatic electron affinities of transition metals' compounds (mostly oxides and carbonyls, with only two halides), ωB97M-V is off by a mean of 0.20 eV (9.8%), which passes the limit of 12% that was set beforehand, as do its trends."], "members": [{"member": "IrCl2", "ωB97M-V": 3.04, "PBE0-D3(BJ)": 2.94, "r²SCAN-D4": 2.88, "B2GP-PLYP-D3(BJ)": 3.06, "CCSD(T)": 3.06}, {"member": "IrHCl2", "ωB97M-V": 3.0, "PBE0-D3(BJ)": 2.82, "r²SCAN-D4": 2.7, "B2GP-PLYP-D3(BJ)": 2.95, "CCSD(T)": 2.97}, {"member": "IrH2Cl2", "ωB97M-V": 3.02, "PBE0-D3(BJ)": 2.84, "r²SCAN-D4": 2.73, "B2GP-PLYP-D3(BJ)": 2.97, "CCSD(T)": 3.04}], "agreement": {"margin": 0.05, "all methods": {"on_each_member's_sign": {"agree": 3, "disagree": 0}, "on_each_pair's_order": {"agree": 0, "disagree": 0, "too_close_to_tell": 3}}, "PBE0-D3(BJ) against ωB97M-V": {"on_each_member's_sign": {"agree": 3, "disagree": 0}, "on_each_pair's_order": {"agree": 0, "disagree": 0, "too_close_to_tell": 3}, "mean_difference": -0.153, "mean_absolute_difference_as_percent_of_the_mean_size": 5.1, "mean_absolute_difference_in_changes_between_members_as_percent_of_their_mean_size": null}, "r²SCAN-D4 against ωB97M-V": {"on_each_member's_sign": {"agree": 3, "disagree": 0}, "on_each_pair's_order": {"agree": 0, "disagree": 0, "too_close_to_tell": 3}, "mean_difference": -0.25, "mean_absolute_difference_as_percent_of_the_mean_size": 8.3, "mean_absolute_difference_in_changes_between_members_as_percent_of_their_mean_size": null}, "B2GP-PLYP-D3(BJ) against ωB97M-V": {"on_each_member's_sign": {"agree": 3, "disagree": 0}, "on_each_pair's_order": {"agree": 0, "disagree": 0, "too_close_to_tell": 3}, "mean_difference": -0.0267, "mean_absolute_difference_as_percent_of_the_mean_size": 1.3, "mean_absolute_difference_in_changes_between_members_as_percent_of_their_mean_size": null}, "CCSD(T) against ωB97M-V": {"on_each_member's_sign": {"agree": 3, "disagree": 0}, "on_each_pair's_order": {"agree": 0, "disagree": 0, "too_close_to_tell": 3}, "mean_difference": 0.00333, "mean_absolute_difference_as_percent_of_the_mean_size": 0.8, "mean_absolute_difference_in_changes_between_members_as_percent_of_their_mean_size": null}}}, {"quantity": "the peak of the total cross section for ionisation by electrons, in Å²", "methods_and_checks": ["The binary-encounter-Bethe (BEB) model, on PySCF's Hartree–Fock orbitals with its threshold moved to DFT's ionisation energy, or on G₀W₀'s levels from ωB97X-D3(BJ). Both have core potentials beyond Ne. On 1 measured peak cross section of a transition metal's compound, BEB on Hartree–Fock's levels is off by 0.30 Å² (2.0%), but that is too few to judge."], "members": [{"member": "IrCl2", "BEB on Hartree–Fock's levels": 10.7, "BEB on G₀W₀'s levels": 12.7}, {"member": "IrHCl2", "BEB on Hartree–Fock's levels": 11.3, "BEB on G₀W₀'s levels": 13.5}, {"member": "IrH2Cl2", "BEB on Hartree–Fock's levels": 11.9, "BEB on G₀W₀'s levels": 14.1}], "agreement": {"BEB on G₀W₀'s levels against BEB on Hartree–Fock's levels": {"on_each_member's_sign": {"agree": 3, "disagree": 0}, "on_each_pair's_order": {"agree": 3, "disagree": 0}, "mean_difference": 2.13, "mean_absolute_difference_as_percent_of_the_mean_size": 18.9, "mean_absolute_difference_in_changes_between_members_as_percent_of_their_mean_size": 16.7}}}, {"quantity": "the mean static electronic polarisability, in Å³", "methods_and_checks": ["ωB97M-V without its VV10 term, in PySCF, with all electrons in x2c-TZVPPall and diffuse functions. The polarisability is the electronic part alone, from the dipole in small static fields. The check that follows covers only the members that are marked as within it. On 16 measured polarisabilities (of hydrides, halides, three metallocenes and OsO4), ωB97M-V is off by a mean of 0.31 Å³ (3.6%), which passes the limit of 6% that was set beforehand, as do its trends."], "members": [{"member": "IrCl2", "ωB97M-V": 10.2}, {"member": "IrHCl2", "ωB97M-V": 10.5}, {"member": "IrH2Cl2", "ωB97M-V": 10.8}]}]}